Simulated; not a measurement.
{"formula": "Bi3GaS6", "space_group": "Cmc2_1", "property": "point defect", "of": {"defect": "interstitial S"}, "method": {"name": "HSE06 supercell at one k-point, with the atoms held where r²SCAN+rVV10 left them after a search in PBEsol, and corrected for its size", "program": "VASP 6.6.1, with our DFT code for the band gap and the permittivities, and pydefect 0.10.1 for the correction"}, "notes": ["Charges from +4 to −2 were calculated, in a supercell of 60 atoms whose images lie 10.9 Å apart. There, at one mean-value k-point, away from Γ, VASP relaxed 23 defect structures with PBEsol, and then, with r²SCAN+rVV10, the best at each charge that the defect held. A relaxation stops, often at its first step in the second functional, once it is predicted to gain under 4 meV more in the first or 8 meV in the second, and that gain is counted. One that runs out of steps may have up to 50 meV left. The size correction (after Kumagai and Oba) uses a static permittivity of 40 to 90 by axis.", "The search stops at a charge of +4, though the defect has more electrons to lose. So a level may be missing where the Fermi level is low.", "Only its likeliest places were calculated, so a lower one may have been missed. Only the nearest neighbours are listed, so longer bonds may be left out.", "The remaining notes are on the crystal's structure and ground state.", "Without spin–orbit coupling, the gap in r²SCAN+rVV10 of a compound of Pb, Bi or Po can be far wider than the real one, as it is in PbTe and Bi₂Te₃.", "With spin–orbit coupling a gap in r²SCAN+rVV10 is usually too narrow, so it needn't be nearer the real one than the gap without."], "structure": {"cell": {"a": 10.984, "b": 13.597, "c": 6.538}, "sites": [["Bi", "4a", 0, 0.1019, 0], ["Bi", "8b", 0.1861, 0.3959, 0.0706], ["Ga", "4a", 0, 0.3022, 0.6146], ["S", "4a", 0, 0.2798, 0.2744], ["S", "4a", 0, 0.4553, 0.7572], ["S", "8b", 0.1608, 0.028, 0.2877], ["S", "8b", 0.1639, 0.2353, 0.7826]], "relaxed_in": "r²SCAN+rVV10", "starting_structure": "a calculated one from the Alexandria database"}, "values": {"host_band_gap_eV": 2.14, "stable_charges": [4, 2, 0, -2], "further_charges_may_be_stable": true, "transition_levels": [{"charges": "+4/+2", "above_valence_band_eV": 0.86, "below_conduction_band_eV": 1.28}, {"charges": "+2/0", "above_valence_band_eV": 1.2, "below_conduction_band_eV": 0.95}, {"charges": "0/-2", "above_valence_band_eV": 1.56, "below_conduction_band_eV": 0.59}]}, "ground_state": {"method": "r²SCAN+rVV10", "program": "our DFT code", "energy_above_hull_meV_per_atom": 34, "magnetic_order": "none"}, "notes_on_the_results": {"notes": ["VASP then ran HSE06 on seven of the defect's structures and on the perfect cell, with the atoms held. Those are the states that were stable in r²SCAN or might become so, and the hybrid hasn't tested any other charge. The valence-band top is the perfect cell's highest level, moved by r²SCAN's step from its k-point to the true top, and the gap of 2.1 eV is HSE06's by our DFT code. These values leave out spin–orbit coupling, which narrows the ground state's gap by 0.51 eV.", "As the Fermi level rises through the gap, the defect's charge goes from +4 to +2, then 0, then −2. (+4/+2) lies 0.86 eV above the valence-band top and 1.28 eV below the conduction-band bottom. It takes more than one electron at once (negative U), and there the charge +3 lies 0.25 eV higher. (+2/0) lies 1.20 eV above the valence-band top and 0.95 eV below the conduction-band bottom. It takes more than one electron at once (negative U), and there the charge +1 lies 0.72 eV higher. (0/−2) lies 1.56 eV above the valence-band top and 0.59 eV below the conduction-band bottom. It takes more than one electron at once (negative U), and there the charge −1 lies 0.81 eV higher.", "Counting from the valence-band top, the study from r²SCAN+rVV10's energies, in the same gap, has (+4/+2) at 0.76 eV; (+2/0) at 1.10 eV; (0/−2) at 1.55 eV.", "At a charge of −2, it has 1 Ga at 2.65 Å, 3 Bi at 2.66 to 2.74 Å and 6 S at 2.91 to 3.16 Å. At a charge of 0, it has 1 S at 2.04 Å, and one S atom has moved 1.0 Å away from it. At a charge of +2, it has 2 S at 2.08 Å. At a charge of +4, it has 3 S at 2.03 to 2.12 Å."], "on_the_method": {"known_error": "This sort of defect wasn't checked systematically, but donors' levels deeper than 0.1 eV were 0.3 eV from measured ones on average, and anion vacancies' 0.5 eV."}}, "run_times": {"this_property": ["Our DFT code, r²SCAN single point, 2 runs (20 atoms): 16 s (24 k-points) and 53 s (90 k-points) on 4 vCPUs (AMD EPYC).", "Our DFT code, r²SCAN single point with band energies, 2 runs (20 atoms, 24 k-points): 20 s (bands at 36 k-points) and 21 s (bands at 50 k-points) on 16 vCPUs (AMD EPYC).", "Our DFT code, r²SCAN single point with band energies (20 atoms, 24 k-points, bands at 7 k-points): 23 s on 4 vCPUs (AMD EPYC).", "Our DFT code, HSE06 single point with band energies (20 atoms, 36 k-points, bands at 6 k-points): 2.6 min on 32 vCPUs (Intel Xeon).", "Our DFT code, r²SCAN single point with band energies (20 atoms, 54 k-points, bands at 4 k-points): 37 s on 4 vCPUs (Intel Xeon).", "Our DFT code, r²SCAN DFPT Γ-point phonons, permittivity and Born charges with their ground state (20 atoms, 36 k-points, further k-points of its own for the field's response): 2.5 min on 16 vCPUs (Intel Xeon).", "Our DFT code, r²SCAN DFPT Γ-point phonons with their ground state (20 atoms, 120 k-points): 8.0 min on 16 vCPUs (Intel Xeon).", "pydefect, finite-size charge corrections, 30 runs: 1 to 3 s each on 4 vCPUs, summing to 65 s.", "Its runs, timed or not, include those on the perfect crystal, and the semilocal search for the defect's structures."]}}